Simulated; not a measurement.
{"formula": "YMg2Co", "space_group": "Cmcm", "property": "plasma frequency and Fermi velocity", "method": {"name": "r²SCAN", "program": "The DFT code and BoltzTraP2 26.3.1", "known_error": "In our tests on 28 metals, its plasma frequencies missed the measured ones by 13% in the median and were mostly too high, most of all in the magnets Fe and FeSn, at 1.7 and 2.6 times the measured."}, "notes": ["BoltzTraP2 interpolated the bands from 1904 irreducible k-points. The sums over the Fermi surface are at 300 K, without spin–orbit coupling. The plasma frequency is Drude's, unscreened. All electrons are taken to have one mean free path λ, which isn't calculated. Correlations that make electrons heavier are left out.", "These are the figures of the magnetic order that is given, and can change much with that order.", "The remaining notes are on the crystal's structure and ground state.", "r²SCAN puts the magnetic metals Cr, Fe and Co too low in energy beside many of their compounds, so one that has been made can seem unstable, most of all where that element is among its competing phases.", "r²SCAN can give a metal moments that are too large, or that the real one lacks, and can choose the wrong order."], "structure": {"cell": {"a": 3.886, "b": 10.156, "c": 8.554}, "sites": [["Y", "4c", 0, 0.0612, 0.25], ["Mg", "8f", 0, 0.3484, 0.0539], ["Co", "4c", 0, 0.7661, 0.25]], "relaxed_in": "r²SCAN", "starting_structure": "a calculated one from the Alexandria database"}, "values": {"plasma_frequency_eV": 2.23, "rms_fermi_velocity_1e5_m_per_s": 3.2, "resistivity_times_mean_free_path_1e-16_ohm_m2": 33.5, "lowest_plasma_frequency_eV": 2.01, "highest_plasma_frequency_eV": 2.39, "resistivity_times_mean_free_path_along_best_axis_1e-16_ohm_m2": 30.4, "resistivity_times_mean_free_path_along_worst_axis_1e-16_ohm_m2": 40.7}, "ground_state": {"method": "r²SCAN", "program": "dft", "energy_above_hull_meV_per_atom": 96, "magnetic_order": "antiferromagnetic"}, "notes_on_the_results": {"notes": ["The plasma frequency is 2.39 eV along a, 2.27 along c and 2.01 along b, with a root mean square of 2.23. On their own k-mesh, these sums have 0.39 states per eV and atom at the Fermi level.", "The resistivity times λ is 30.4 × 10⁻¹⁶ Ω m² along a, 31.3 along c and 40.7 along b, with a harmonic mean of 33.5."]}, "run_times": {"this_property": ["r²SCAN single point with band energies, 13 runs (16 atoms, 320 k-points, spin-polarised): from 41 s (bands at 295 k-points) to 2.2 min (bands at 375 k-points) on 16 vCPUs, summing to 18 min.", "BoltzTraP2, band interpolation and Boltzmann transport, 5 runs (16 atoms, 20 bands): from 4 s (50 irreducible k-points) to 25 s (1,904 irreducible k-points) on 4 vCPUs (AMD EPYC), summing to 47 s.", "Together these used 4.8 vCPU-hours."]}}